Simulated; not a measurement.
{"formula": "Ba2MgIn4Sn3", "space_group": "P-4m2", "property": "electric field gradients and quadrupole couplings", "method": {"name": "r²SCAN", "program": "dft", "known_error": "In our tests on 74 crystals, 83 quadrupole couplings of various elements lay typically 10% from the measured ones, and within 25% four times in five, though small ones can be far off."}, "notes": ["The gradients are for atoms at rest. Vzz is the tensor's principal value of largest size. A coupling is the size of eQVzz/h, for the isotope's tabulated quadrupole moment Q (Stone, IAEA, INDC(NDS)-0833, 2021). A site's number counts its element's sites in the structure's order.", "Spin–orbit coupling is left out, which can move the gradients at and beside In and Sn. In our tests it moved some heavy elements' by next to nothing, and Bi's in Bi₂Se₃ by over half.", "The remaining notes are on the crystal's structure and ground state.", "r²SCAN puts grey tin, the reference for Sn, about 0.1 eV per atom too far below white tin, the metal (against the real difference in Mehl et al., arXiv:2010.07168). So a metal's formation energy can be about 0.1 eV too high for each Sn atom, as our fit to measured intermetallics also finds, with a wide scatter. That changes its energy above the hull only where elemental Sn is a competing phase."], "caution": "Some of these results are doubtful; see the notes after them.", "structure": {"cell": {"a": 5.192, "c": 11.564}, "sites": [["Ba", "2g", 0, 0.5, 0.2469], ["Mg", "1a", 0, 0, 0], ["In", "1c", 0.5, 0.5, 0.5], ["In", "1d", 0, 0, 0.5], ["In", "2g", 0, 0.5, 0.8746], ["Sn", "1b", 0.5, 0.5, 0], ["Sn", "2g", 0, 0.5, 0.6268]], "relaxed_in": "r²SCAN", "starting_structure": "a calculated one from the Alexandria database"}, "values": {"sites": {"Ba": {"Vzz_1e21_V_per_m2": 1.59, "asymmetry": 0.83, "isotope": "137Ba", "quadrupole_coupling_size_MHz": 9.1, "highest_NQR_line_MHz": 5.05}, "Mg": {"Vzz_1e21_V_per_m2": -0.89, "asymmetry": 0.0, "isotope": "25Mg", "quadrupole_coupling_size_MHz": 4.29, "highest_NQR_line_MHz": 1.29}, "In1": {"Vzz_1e21_V_per_m2": -5.49, "asymmetry": 0.0, "Vzz_axis": "along c", "isotope": "115In", "quadrupole_coupling_size_MHz": 103, "highest_NQR_line_MHz": 17.1}, "In2": {"Vzz_1e21_V_per_m2": -5.65, "asymmetry": 0.0, "Vzz_axis": "along c", "isotope": "115In", "quadrupole_coupling_size_MHz": 105, "highest_NQR_line_MHz": 17.6}, "In3": {"Vzz_1e21_V_per_m2": -10.8, "asymmetry": 0.52, "Vzz_axis": "at right angles to c", "isotope": "115In", "quadrupole_coupling_size_MHz": 202, "highest_NQR_line_MHz": 32.8}, "Sn1": {"Vzz_1e21_V_per_m2": -16.1, "asymmetry": 0.0}, "Sn2": {"Vzz_1e21_V_per_m2": -1.83, "asymmetry": 0.51}}}, "ground_state": {"method": "r²SCAN", "program": "dft", "energy_above_hull_meV_per_atom": 78, "magnetic_order": "none"}, "notes_on_the_results": {"notes": ["By Löwdin's projections, In1's p orbital along the axis of Vzz holds 0.71 electrons, and the two across it 0.58 each on average; In2's p orbital along the axis of Vzz holds 0.71 electrons, and the two across it 0.59 each on average; In3's p orbital along the axis of Vzz holds 1.08 electrons, and the two across it 0.71 each on average. These counts move charge from anions to cations, so they compare only between sites with like neighbours, and to about 0.03 electron. In our tests such counts followed large changes of a gradient, but not always those of about 10%.", "At Ba, Mg, Sn1 and Sn2, a coarser mesh of k-points may change the gradient by up to a quarter, or by 0.04 × 10²¹ V/m² where it is small.", "Where the asymmetry is near 1, Vzz's sign and axis say little."]}, "run_times": {"this_property": ["r²SCAN single point with electric field gradients, 2 runs (10 atoms): 22 s (576 k-points) and 29 s (1,210 k-points) on 16 vCPUs (AMD EPYC).", "r²SCAN single point (10 atoms, 294 k-points): 34 s on 4 vCPUs (AMD EPYC).", "Together these used 16 vCPU-minutes."]}}